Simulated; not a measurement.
{"formula": "Sr4IrPd", "space_group": "C2/c", "property": "electric field gradients and quadrupole couplings", "method": {"name": "r²SCAN", "program": "our DFT code", "known_error": "These runs use's own PAW data, which differ from the ground state's."}, "notes": ["The gradients are for atoms at rest. Vzz is the tensor's principal value of largest size. A coupling is the size of eQVzz/h, for the isotope's tabulated quadrupole moment Q (Stone, IAEA, INDC(NDS)-0833, 2021). A site's number counts its element's sites in the structure's order.", "Spin–orbit coupling is left out, which can move the gradients at and beside Ir. In our tests it moved some heavy elements' by next to nothing, and Bi's in Bi₂Se₃ by over half."], "caution": "Some of these results are doubtful; see the notes after them.", "structure": {"cell": {"a": 8.844, "b": 13.462, "c": 6.816, "beta": 104.34}, "sites": [["Sr", "8f", 0.0979, 0.1731, 0.0284], ["Sr", "8f", 0.2012, 0.434, 0.4393], ["Ir", "4e", 0, 0.0007, 0.25], ["Pd", "4e", 0, 0.6302, 0.25]], "relaxed_in": "r²SCAN", "starting_structure": "a calculated one from the Alexandria database"}, "values": {"sites": {"Sr1": {"Vzz_1e21_V_per_m2": -4.83, "asymmetry": 0.66, "isotope": "87Sr", "quadrupole_coupling_size_MHz": 35.6, "highest_NQR_line_MHz": 5.72}, "Sr2": {"Vzz_1e21_V_per_m2": -4.59, "asymmetry": 0.38, "isotope": "87Sr", "quadrupole_coupling_size_MHz": 33.9, "highest_NQR_line_MHz": 5.57}, "Ir": {"Vzz_1e21_V_per_m2": -19.5, "asymmetry": 0.34, "Vzz_axis": "at 58° to its shortest bond (to Sr)", "isotope": "191Ir", "quadrupole_coupling_size_MHz": 385, "highest_NQR_line_MHz": 196}, "Pd": {"Vzz_1e21_V_per_m2": 2.75, "asymmetry": 0.91, "isotope": "105Pd", "quadrupole_coupling_size_MHz": 43.9, "highest_NQR_line_MHz": 11.8}}}, "ground_state": {"method": "r²SCAN", "program": "our DFT code", "energy_above_hull_meV_per_atom": 81, "magnetic_order": "none"}, "notes_on_the_results": {"notes": ["By Löwdin's projections in our DFT code, Ir's d orbitals hold 8.30 electrons, and dxy + dx²−y² − (dxz + dyz)/2 − dz² is +0.14, with z along the axis of Vzz. These counts move charge from anions to cations, so they compare only between sites with like neighbours, and to about 0.03 electron. A positive imbalance makes Vzz more positive, but uneven p orbitals, which aren't counted, often outweigh it.", "The gradient at Pd is what is left of large parts that cancel. In our repeats of gradients over 0.3 × 10²¹ V/m² that passed our other checks, our DFT code's and VASP's sizes differed by over a quarter at 3 of 36 sites of Pd.", "The gradient at Ir is less sure than the known error says.", "At Sr1, Sr2 and Pd, a coarser mesh of k-points may change the gradient by up to a quarter, or by 0.04 × 10²¹ V/m² where it is small.", "Where the asymmetry is near 1, Vzz's sign and axis say little."]}, "run_times": {"this_property": ["Our DFT code, r²SCAN single point with electric field gradients (12 atoms, 480 k-points): 2.1 min on 4 vCPUs (Intel Xeon).", "Our DFT code, r²SCAN single point with electric field gradients on a coarser k-mesh as a check (12 atoms, 252 k-points): 1.7 min on 4 vCPUs (Intel Xeon).", "Our DFT code, r²SCAN single point (12 atoms, 252 k-points): 22 s on 16 vCPUs (AMD EPYC).", "Together these used 21 vCPU-minutes."]}}